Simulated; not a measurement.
{"formula": "Si2(CN2)N2", "space_group": "Aea2", "property": "second-order optical susceptibility", "method": {"name": "r²SCAN perturbation theory to third order, for the electrons at low frequency with the ions held", "program": "The DFT code for the response and 0.2.0 for the crystal's structure, with our own scripts for the figures over directions", "known_error": "In our tests on 17 crystals with gaps over 1.5 eV in r²SCAN, a main entry was typically 15% from the one measured with infrared light and at worst 3 times it, in NaNO₂, and small entries were far rougher."}, "notes": ["The response has local fields but no excitons, and keeps r²SCAN's own gap, which is about 4.9 eV on its k-mesh, though a mesh can miss the band edges.", "d is half of χ⁽²⁾, in Voigt's notation with x, y and z along a, b and c. Symmetry, and Kleinman's at low frequency, gives the entries that aren't listed, and all change sign in the inverted crystal.", "A powder's d is Kurtz and Perry's root mean square over orientations, which ignores phase matching. The largest d is a size, without its sign.", "Miller's ratio is the powder's d over the cube of the mean linear susceptibility.", "The CN groups are held in one orientation here. In a real crystal such groups often turn or are disordered, which can average their share of the effect away.", "The remaining notes are on the crystal's structure and ground state.", "The gap in r²SCAN is typically 20 to 30% too narrow, by our tests."], "caution": "The crystal's structure or ground state is in some doubt; see the notes after the results.", "values": {"powder_d_pm_per_V": 0.77, "largest_d_with_pump_and_harmonic_polarised_alike_pm_per_V": 1.13, "light_polarised_for_that_d": "at θ = 57° from z and φ = 90° from x", "d_pm_per_V": {"d32": 1.04, "d31": 0.55, "d33": -0.41}, "refractive_indices_for_light_polarised": {"along a": 1.686, "along b": 2.089, "along c": 1.692}, "miller_ratio_pm_per_V": 0.059}, "structure": {"cell": {"a": 5.469, "b": 13.925, "c": 4.85}, "sites": [["Si", "8b", 0.0971, 0.2023, 0], ["C", "4a", 0, 0, 0.0488], ["N", "8b", 0.0289, 0.0856, 0.0552], ["N", "8b", 0.1257, 0.2281, 0.6544]], "relaxed_in": "r²SCAN", "starting_structure": "a calculated one from the Materials Project"}, "ground_state": {"method": "r²SCAN", "program": "dft", "energy_above_hull_meV_per_atom": 85, "magnetic_order": "none"}, "notes_on_the_results": {"notes": ["The structure was relaxed with older ones, and in this build has forces of up to 0.05 eV/Å.", "The remaining notes are on the crystal's structure and ground state.", "In a separate calculation of its elastic constants at 0 K, a strain lowered the structure's energy, so it came out mechanically unstable. These values are for it undistorted."]}, "run_times": {"this_property": ["r²SCAN DFPT Raman tensors and χ⁽²⁾ with their ground state (14 atoms, 48 k-points, further k-points of its own for the field's response): 31 s on 16 vCPUs (Intel Xeon)."]}}